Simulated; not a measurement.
{"formula": "Cu2ZnGeS4", "space_group": "Pmn2_1", "property": "vacancy", "of": {"defect": "Ge vacancy", "ends_as": "Cu on Ge's site beside a vacancy of Cu", "charge": 0}, "method": {"name": "r²SCAN supercell, relaxed in a fixed cell", "program": "dft", "known_error": "In 25 pure metals the vacancy's energy was 0.3 eV from the measured one on average and up to 1.1 eV off, and five vacancies other than O's in compounds with a gap were 0.2 to 1.1 eV too low; no alloy or metallic compound was checked, and of magnetic compounds only two oxides, whose O vacancies were 0.3 and 0.9 eV too high."}, "notes": ["It is in a supercell of 64 atoms that repeats every 11.6 Å.", "In the compound the chemical potential of Ge is at most its element's, and wherever it is lower, the vacancy costs less by as much.", "This functional tends to spread holes that may really be localised, with a distortion and a deep level, and no starting structure was made to localise a single one.", "Only the neutral defect was calculated, though in a crystal with a gap a charged one may cost less.", "The remaining notes are on the crystal's structure and ground state.", "A real form can lie above another if it is made at high pressure or temperature. DFT can also misrank two forms, as r²SCAN puts rutile above anatase, and hcp Co above bcc.", "r²SCAN puts Cu's and Ag's filled d levels too high, so such a compound's gap is typically 0.6 to 1.1 eV too narrow, and can close."], "caution": "Some of these results are doubtful; see the notes after them.", "structure": {"cell": {"a": 7.414, "b": 6.482, "c": 6.17}, "sites": [["Cu", "4b", 0.2492, 0.17, 0], ["Zn", "2a", 0, 0.3437, 0.4924], ["Ge", "2a", 0, 0.6672, 0.9924], ["S", "2a", 0, 0.341, 0.8723], ["S", "2a", 0, 0.678, 0.3571], ["S", "4b", 0.2441, 0.8379, 0.8686]], "relaxed_in": "r²SCAN", "starting_structure": "a calculated one from the Materials Project"}, "values": {"formation_energy_with_its_atom_put_in_its_element_eV": 2.08, "the_same_with_no_atom_moved_eV": 3.86, "element_as": "Ge (space group Fd-3m)", "change_of_net_moment_muB": null}, "ground_state": {"method": "r²SCAN", "program": "dft", "energy_above_hull_meV_per_atom": 6, "magnetic_order": "none"}, "notes_on_the_results": {"notes": ["Relaxing moves the nearest atoms: 4 S by 0.01 Å inwards on average. One Cu atom moves into the empty site and leaves its own, so the defect is an antisite beside a vacancy of Cu. The distances that shorten by 0.4 Å or more, to under 3.6 Å, are 1 Cu–S from 5.74 to 2.24 Å and 2 Cu–S from 4.31 to 2.26 Å.", "It has a moment of 0.73 μB. This cell's electrons don't divide between the spins in whole numbers, as a lone defect's would, so its moment is unsure. The crystal's gap in r²SCAN is 0.91 eV, and the vacancy leaves 4.0 holes in the valence band or near it. Electrons or holes crowd the band of so small a cell, and an estimate of that, 0.25 eV, has been taken off the energy. Even so, the vacancy's energy can lie 0.5 eV from a lone one's.", "A learned potential (PET-OMat) gave DFT its first guess. It also pushed the atoms around this vacancy to look for other minima, and the lowest that it reached in that way led DFT to a higher form. Six further starting structures for DFT had a new bond or two between the vacancy's anions. Those gave no clearly lower form. The potential also relaxed nearby atoms of other elements into the empty site. Only its lowest result was a further starting structure for DFT, with one Cu moved in from 3.7 Å away. That led to the lowest form. No run began with a new bond between the anions around the site that the Cu left, which might lower the form with the moved Cu. A form with the site still empty could persist behind a barrier, which wasn't calculated. Such a search can miss a still lower form. Also relaxed: the same site from its first guess, 1.30 eV higher (its largest move is Zn's 0.15 Å); the same site from a pushed guess, 1.82 eV higher (its largest move is S's 0.77 Å and its shortest new contact is S–S at 2.18 Å); the same site from a starting structure with bonded anions, 2.52 eV higher (its largest move is S's 0.77 Å and its shortest new contact is S–S at 2.12 Å). Part of that comparison is only on the relaxation's coarser k-points.", "The remaining notes are on the crystal's structure and ground state.", "The crystal lies 6 meV per atom above another structure of this formula, one from our own calculations in space group I-4."]}, "run_times": {"this_property": ["The learned potential PET-OMat, relaxations of a supercell with a vacancy (63 atoms, 1 defect position): 36 s on 16 vCPUs (AMD EPYC).", "r²SCAN relaxation in a fixed cell, 17 runs (63 atoms, 2×2×2 k-mesh): from 39 s (5 steps) to 2.0 min (spin-polarised, 6 steps) on 16 vCPUs, summing to 21 min.", "r²SCAN relaxation in a fixed cell, 2 runs (2×2×2 k-mesh): 2.2 min (64 atoms, 5 steps) and 4.4 min (63 atoms, 4 steps) on 4 vCPUs (Intel Xeon).", "r²SCAN single point, 35 runs (63 atoms, spin-polarised): from 39 s (2×2×2 k-mesh) to 17 min (45 k-points) on 16 vCPUs, summing to 54 min.", "r²SCAN single point, 7 runs: from 18 s (16 atoms, 32 k-points) to 11 min (63 atoms, 2×2×2 k-mesh, spin-polarised) on 4 vCPUs, summing to 37 min.", "Together these used 23 vCPU-hours.", "Its runs, timed or not, include those on the perfect crystal, but not any shared ones behind its element's energy.", "Besides those, the learned potential PET-OMat, relaxations with an atom of another element moved into the empty site: 3 min on 16 vCPUs (Intel Xeon), for 64 vacancies at once."]}}